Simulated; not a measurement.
{"formula": "Ag5Bi2O6", "space_group": "P-31m", "property": "electric field gradients and quadrupole couplings", "method": {"name": "r²SCAN", "program": "dft", "known_error": "In our tests on 74 crystals, none a known magnet or with a U, 83 quadrupole couplings lay typically 10% from the measured ones, but small ones can be far off, and in four salts with nearly degenerate d orbitals Fe's Mössbauer splittings were mostly 1.6 to 3 times too large."}, "notes": ["The gradients are for atoms at rest. Vzz is the tensor's principal value of largest size. A coupling is the size of eQVzz/h, for the isotope's tabulated quadrupole moment Q (Stone, IAEA, INDC(NDS)-0833, 2021, and for Bi arXiv:2503.19488). A site's number counts its element's sites in the structure's order. The gradients are calculated with harder PAW data than usual, which can change the gradients at elements other than Bi by about a tenth.", "Spin–orbit coupling is left out, which can move the gradients at and beside Bi. In our tests it moved some heavy elements' by next to nothing, and Bi's in Bi₂Se₃ by over half.", "The gradients are those of the magnetic state, whose order, uneven filling of the orbitals or slight distortion can give a site a gradient or an asymmetry that the structure's symmetry forbids. Where it makes a site's atoms differ, the largest is given. An NQR line leaves out the hyperfine field of that order, which would split it.", "The remaining notes are on the crystal's structure and ground state.", "Without a U, r²SCAN can turn an insulating oxide or halide with moments into a metal.", "r²SCAN can give a metal moments that are too large, or that the real one lacks, and can choose the wrong order."], "caution": "Some of these results are doubtful; see the notes after them.", "structure": {"cell": {"a": 6.085, "c": 6.436}, "sites": [["Ag", "2e", 0, 0, 0.2338], ["Ag", "3f", 0.5, 0, 0], ["Bi", "2d", "1/3", "2/3", 0.5], ["O", "6k", 0.3738, 0, 0.302]], "relaxed_in": "r²SCAN", "starting_structure": "a calculated one, made by putting other elements into a structure from the Materials Project or the Crystallography Open Database and relaxing it with the learned potential PET-OMat"}, "values": {"sites": {"Ag1": {"Vzz_1e21_V_per_m2": 15.8, "asymmetry": 0.0}, "Ag2": {"Vzz_1e21_V_per_m2": -20.3, "asymmetry": 0.04}, "Bi": {"Vzz_1e21_V_per_m2": 5.75, "asymmetry": 0.0, "Vzz_axis": "along c", "isotope": "209Bi", "quadrupole_coupling_size_MHz": 58.7, "highest_NQR_line_MHz": 9.78}, "O": {"Vzz_1e21_V_per_m2": -2.74, "asymmetry": 0.78, "isotope": "17O", "quadrupole_coupling_size_MHz": 1.69, "highest_NQR_line_MHz": 0.465}}}, "ground_state": {"method": "r²SCAN", "program": "dft", "energy_above_hull_meV_per_atom": 19, "magnetic_order": "ferromagnetic", "kind_of_order_is_decided_in_this_method": false}, "notes_on_the_results": {"notes": ["By Löwdin's projections, Bi's p orbital along the axis of Vzz holds 0.54 electrons, and the two across it 0.55 each on average. These counts move charge from anions to cations, so they compare only between sites with like neighbours, and to about 0.03 electron. In our tests an imbalance of under 0.2 electron followed the gradient poorly.", "At Ag1, Ag2 and O, a coarser mesh of k-points may change the gradient by up to a quarter, or by 0.04 × 10²¹ V/m² where it is small.", "The remaining notes are on the crystal's structure and ground state.", "The magnetic order is undecided, since the lowest states are too close to rank with confidence."]}, "run_times": {"this_property": ["r²SCAN single point with electric field gradients, 2 runs (13 atoms, spin-polarised, 800 eV cutoff): 73 s (8×8×8 k-mesh) and 2.4 min (1,029 k-points) on 16 vCPUs (AMD EPYC).", "r²SCAN single point (13 atoms, 8×8×8 k-mesh, spin-polarised): 38 s on 16 vCPUs (AMD EPYC).", "Together these used 67 vCPU-minutes."]}}